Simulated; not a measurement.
{"formula": "Ag2GaBSe4", "space_group": "I-4", "property": "self-trapping of a carrier as a small polaron", "of": {"carrier": "electron"}, "method": {"name": "r²SCAN supercell at one k-point, searched from several distortions in PBEsol, with the carrier's self-interaction avoided by taking its energy from an orbital of the distorted, neutral cell and its forces from a run with a twentieth of it, and corrected for the cell's size", "program": "VASP 6.6.1, with our DFT code for the permittivities, and pydefect 0.10.1 for the correction", "known_error": "In 34 cases in oxides and halides, of which only three were free holes, it agreed with measurement on whether a carrier traps itself."}, "notes": ["A starting distortion around a single atom was calculated for Ga and Ag, and for no other element.", "Only a few of the crystal's bonds and sites were distorted, so a trap elsewhere isn't ruled out.", "The remaining notes are on the crystal's structure and ground state.", "r²SCAN puts Cu's and Ag's filled d levels too high, so such a compound's gap is typically 0.6 to 1.1 eV too narrow, and can close."], "values": {"trapping_energy_eV": 0.0}, "structure": {"cell": {"a": 5.883, "c": 10.154}, "sites": [["Ag", "2a", 0, 0, 0], ["Ag", "2c", 0, 0.5, 0.25], ["Ga", "2b", 0, 0, 0.5], ["B", "2d", 0, 0.5, 0.75], ["Se", "8g", 0.1935, 0.2786, 0.6366]], "relaxed_in": "r²SCAN", "starting_structure": "a calculated one from the Alexandria database"}, "ground_state": {"method": "r²SCAN", "program": "our DFT code", "energy_above_hull_meV_per_atom": 29, "magnetic_order": "none"}, "notes_on_the_results": {"notes": ["The supercell has 48 atoms, and its images lie 10.6 Å apart. In that cell, at one mean-value k-point, away from Γ, VASP relaxed three starting distortions with PBEsol, in which none bound the electron, and then the likeliest that hadn't stayed localised with r²SCAN. In r²SCAN, at that k-point, the undistorted cell's lowest empty orbital is 53% on Se, 20% on Ga, 18% on Ag and 9% on B, counting only what lies within spheres about the atoms, which would miss much of it if it is s-like.", "No self-trapped electron was found. Held on and around one Ga (one with 4 Se neighbours), it costs 0.8 eV more than a free one in PBEsol. From the likeliest other starting structure it spread too far to count as localised in both functionals, even when the forces that it exerts on the atoms were artificially increased. So the trapping energy is given as 0. A large polaron, wider than the cell, isn't ruled out."]}, "run_times": {"this_property": ["Our DFT code, r²SCAN single point (8 atoms, 4×4×4 k-mesh): 5 s on 4 vCPUs (AMD EPYC 9R45).", "Our DFT code, r²SCAN DFPT Γ-point phonons, permittivity and Born charges with their ground state (8 atoms, 128 k-points, 432-point k-mesh for the density and further k-points of its own for the field's response): 77 s on 16 vCPUs (AMD EPYC).", "pydefect, finite-size charge corrections: 3 s on 4 vCPUs (AMD EPYC)."]}}